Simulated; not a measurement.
{"formula": "GeO2", "space_group": "P3_121", "property": "point defect", "of": {"defect": "interstitial O"}, "method": {"name": "HSE06 supercell at one k-point, with the atoms held where r²SCAN left them after a search in PBEsol, and corrected for its size", "program": "VASP 6.6.1, with our DFT code for the band gap and the permittivities, and pydefect 0.10.1 for the correction", "known_error": "This sort of defect wasn't checked systematically, but donors' levels deeper than 0.1 eV were 0.3 eV from measured ones on average, and anion vacancies' 0.5 eV."}, "notes": ["Charges from +4 to −2 were calculated, in a supercell of 72 atoms whose images lie 10.0 Å apart. There, at one k-point, VASP relaxed 28 defect structures with PBEsol, and then, with r²SCAN, the best at each charge that the defect held. A relaxation stops, often at its first step in the second functional, once it is predicted to gain under 4 meV more in the first or 8 meV in the second, and that gain is counted. One that runs out of steps may have up to 50 meV left. The size correction (after Kumagai and Oba) uses a static permittivity of 5.9 to 6.0 by axis.", "VASP then ran HSE06 on six of the defect's structures and on the perfect cell, with the atoms held. Those are the states that were stable in r²SCAN or might become so, and the hybrid hasn't tested any other charge. The valence-band top is the perfect cell's highest level, moved by r²SCAN's step from its k-point to the true top, and the gap of 5.5 eV is HSE06's by our DFT code.", "Each charge's spin was chosen in PBEsol, at a k-point that splits degenerate levels, so a higher one may be the true one. Only the nearest neighbours are listed, so longer bonds may be left out.", "The remaining notes are on the crystal's structure and ground state.", "A real form can lie above another if it is made at high pressure or temperature. DFT can also misrank two forms, as r²SCAN puts rutile above anatase, and hcp Co above bcc.", "The gap in r²SCAN is typically 20 to 30% too narrow, by our tests."], "caution": "Some of these results are doubtful; see the notes after them.", "structure": {"cell": {"a": 4.988, "c": 5.675}, "sites": [["Ge", "3a", 0.451, 0, "1/3"], ["O", "6c", 0.093, 0.6968, 0.4232]], "relaxed_in": "r²SCAN", "starting_structure": "a measured one from the Crystallography Open Database"}, "values": {"host_band_gap_eV": 5.46, "stable_charges": [2, 0, -2], "further_charges_may_be_stable": true, "transition_levels": [{"charges": "+2/0", "above_valence_band_eV": 1.88, "below_conduction_band_eV": 3.58}, {"charges": "0/-2", "above_valence_band_eV": 3.97, "below_conduction_band_eV": 1.49}]}, "ground_state": {"method": "r²SCAN", "program": "our DFT code", "energy_above_hull_meV_per_atom": 58, "magnetic_order": "none"}, "notes_on_the_results": {"notes": ["As the Fermi level rises through the gap, the defect's charge goes from +2 to 0, then −2. (+2/0) lies 1.88 eV above the valence-band top and 3.58 eV below the conduction-band bottom. It takes more than one electron at once, but there the charge +1 lies 0.03 eV higher, so near that a negative U isn't shown. (0/−2) lies 3.97 eV above the valence-band top and 1.49 eV below the conduction-band bottom. It takes more than one electron at once, but there the charge −1 lies 0.05 eV higher, so near that a negative U isn't shown.", "Counting from the valence-band top, the study from r²SCAN's energies, in the same gap, has (+3/+2) at 0.05 eV; (+2/0) at 1.81 eV; (0/−1) at 3.76 eV; (−1/−2) at 3.93 eV.", "At a charge of −2, it has 2 Ge at 1.82 to 1.85 Å. At a charge of 0, it has 1 O at 1.47 Å, and one O atom has moved 0.8 Å away from it. At a charge of +2, with two unpaired electrons and 98% of the atoms' spin on two O, it has 1 O at 1.23 Å, and 2 Ge atoms have moved 1.2 to 1.4 Å away from it.", "At a charge of +2, HSE06 leaves a force of 1.7 eV/Å, net of any in the perfect cell, on an atom, so that state might gain up to some tenths of an eV by relaxing.", "HSE06 often makes so wide a gap too narrow, by a few tenths of an eV or, in the widest, by over 2 eV, so levels may lie further from one edge or both than is given, and one just inside the true gap may be missed.", "The remaining notes are on the crystal's structure and ground state.", "The crystal lies 58 meV per atom above another structure of this formula, one from the Materials Project in space group P4_2/mnm."]}, "run_times": {"this_property": ["Our DFT code, r²SCAN single point (9 atoms, 100 k-points): 5 s on 4 vCPUs (AMD EPYC).", "Our DFT code, HSE06 single point with band energies (9 atoms, 4×4×4 k-mesh, bands at 2 k-points): 18 s on 16 vCPUs (AMD EPYC).", "Our DFT code, r²SCAN single point with band energies (9 atoms, 144 k-points, bands at 4 k-points): 4 s on 4 vCPUs (AMD EPYC).", "Our DFT code, r²SCAN DFPT Γ-point phonons, permittivity and Born charges with their ground state (9 atoms, 100 k-points, 144-point k-mesh for the field's response in a reduced basis): 72 s on 16 vCPUs (AMD EPYC).", "pydefect, finite-size charge corrections, 34 runs: 2 to 3 s each on 4 vCPUs (AMD EPYC), summing to 70 s.", "Its runs, timed or not, include those on the perfect crystal, and the semilocal search for the defect's structures."]}}